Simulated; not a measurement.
{"formula": "RhSF", "space_group": "P3m1", "property": "dielectric response", "method": {"name": "r²SCAN perturbation theory for the field, and r²SCAN+rVV10 finite displacements for the vibrations, at 0 K", "program": "dft", "known_error": "In our tests against measurements, in r²SCAN, electronic permittivities over 5, in transition metals' compounds, were typically 16% too high (12 crystals), and static ones under 20 in those compounds were 13% off (10, mostly measured at room temperature)."}, "notes": ["In our tests on crystals that have gaps under 1.5 eV and no Pb or Bi, the electronic permittivity was up to 40% off.", "The indices and the reflectance, at normal incidence, hold well below the gap and above the vibrations, and the polarisability is by Clausius and Mossotti's relation. A single permittivity is a mean over directions, and the single index and the reflectance follow from the mean electronic permittivity. The principal indices are listed lowest first, and the birefringence is their spread.", "Tensors have x along a and y in the plane of a and b, and a Born tensor is that of the atom at its site's listed position, with a row for each direction of the field.", "The listed frequencies are harmonic, at Γ and transverse, with each degenerate set given once. Stability away from Γ wasn't calculated.", "The static permittivity is for a cell that keeps its shape, so it leaves out any part from a piezoelectric strain.", "The remaining notes are on the crystal's structure and ground state.", "In our tests on compounds of Rh, Ir, Pd, Pt or Au with oxygen or a halogen, the gap in r²SCAN+rVV10 was typically 30 to 50% narrower than HSE06's, which may itself be too wide."], "values": {"static_permittivity": 13.3, "electronic_permittivity": 8.77, "ionic_permittivity": 4.52, "refractive_index": 2.96, "principal_refractive_indices": [2.016, 3.336, 3.336], "birefringence": 1.32, "reflectance_below_the_gap": 0.245, "electronic_polarisability_Å3_per_formula_unit": 7.71, "static_permittivity_tensor": [[17.4, 0, 0], [0, 17.4, 0], [0, 0, 5.03]], "electronic_permittivity_tensor": [[11.1, 0, 0], [0, 11.1, 0], [0, 0, 4.06]], "born_charges_e": [{"site": "Rh", "mean": 0.62, "tensor": [[0.58, 0, 0], [0, 0.58, 0], [0, 0, 0.69]]}, {"site": "S", "mean": 1.35, "tensor": [[1.74, 0, 0], [0, 1.74, 0], [0, 0, 0.56]]}, {"site": "F", "mean": -1.96, "tensor": [[-2.32, 0, 0], [0, -2.32, 0], [0, 0, -1.25]]}], "infrared_active_frequencies_cm-1": [254, 330, 394, 472], "permittivity_that_each_adds": [4.1, 0.32, 0.1, 0.0], "other_optical_frequencies_cm-1": [], "highest_polar_longitudinal_frequency_cm-1": 472}, "structure": {"cell": {"a": 3.276, "c": 4.817}, "sites": [["Rh", "1a", 0, 0, 0], ["S", "1b", "1/3", "2/3", 0.2467], ["F", "1c", "2/3", "1/3", 0.7524]], "relaxed_in": "r²SCAN+rVV10", "starting_structure": "a guess, made by putting other elements into another crystal's structure, and relaxing or resizing it with learned potentials"}, "ground_state": {"method": "r²SCAN+rVV10", "program": "dft", "energy_above_hull_meV_per_atom": 0, "magnetic_order": "none"}, "notes_on_the_results": {"notes": ["Of the 4.52 that the ions add to the mean permittivity, 4.10 comes from the vibration at 254 cm⁻¹ (kinetic energy 85% F). The polar vibrations' mean frequency, weighted by what each adds and taken over inverse squares, is 259 cm⁻¹.", "The lowest optical vibration's kinetic energy is 85% F, and the highest one's 70% S and 28% Rh."]}, "run_times": {"this_property": ["r²SCAN+rVV10 finite-difference Γ-point phonons with their ground state (3 atoms, 384 k-points): 20 s on 4 vCPUs (AMD EPYC).", "r²SCAN DFPT permittivity and Born charges with their ground state (3 atoms, 384 k-points, further k-points of its own for the field's response): 7 s on 4 vCPUs (AMD EPYC).", "Together these used 1.8 vCPU-minutes."]}}